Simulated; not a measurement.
{"formula": "Sr3Fe2RhO9", "space_group": "P-3m1", "property": "altermagnetism and spin splitting", "method": {"name": "r²SCAN+U (U = 2.5 eV on Fe)", "program": "dft", "known_error": "Its classing of a given order agreed with a second analysis for all 137 antiferromagnets in our tests, so it is as sure as the calculated order and structure."}, "notes": ["In the calculated order, spins are opposed in all of the Fe–Fe pairs at 3.81 Å and in none of the Fe–Rh pairs at 3.99 Å. The real crystal's pattern can be another.", "The remaining notes are on the crystal's structure and ground state.", "r²SCAN+U can choose the wrong magnetic order, or give one to a crystal that really has none."], "caution": "The crystal's structure or ground state is in some doubt; see the notes after the results.", "values": {"is_altermagnet": false, "largest_spin_moment_within_a_sphere_μB": 3.79}, "structure": {"cell": {"a": 5.558, "c": 6.814}, "sites": [["Sr", "1a", 0, 0, 0], ["Sr", "2d", "1/3", "2/3", 0.3305], ["Fe", "2d", "1/3", "2/3", 0.8491], ["Rh", "1b", 0, 0, 0.5], ["O", "3e", 0.5, 0, 0], ["O", "6i", 0.1639, 0.8361, 0.6618]], "relaxed_in": "r²SCAN+U (U = 2.5 eV on Fe)", "starting_structure": "a calculated one from the Alexandria database"}, "ground_state": {"method": "r²SCAN+U", "program": "dft", "energy_above_hull_meV_per_atom": 13, "magnetic_order": "antiferromagnetic"}, "notes_on_the_results": {"notes": ["It isn't an altermagnet, since a translation takes one spin's atoms to the other's, which makes the two spins' bands the same at every k-point. None of the orders that were searched is one.", "The remaining notes are on the crystal's structure and ground state.", "Against the structure on which the magnetic orders were first compared, the lowest one's relaxation shifts atoms by up to 0.07 Å.", "The crystal has moments on Rh, which has no U, and in our tests on such compounds so narrow a gap in r²SCAN+U was typically a seventh of HSE06's.", "The ground state leaves out spin–orbit coupling, which is strong on Rh, and can change or remove the moments, and with them the order and any gap."]}}